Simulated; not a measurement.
{"formula": "Ce3TiSb5", "space_group": "P6_3/mcm", "property": "electric field gradients and quadrupole couplings", "method": {"name": "r²SCAN+rVV10", "program": "dft", "known_error": "In our tests on 74 crystals, none a known magnet or with a U, 83 quadrupole couplings lay typically 10% from the measured ones, but small ones can be far off, and in four salts with nearly degenerate d orbitals Fe's Mössbauer splittings were mostly 1.6 to 3 times too large."}, "notes": ["The gradients are for atoms at rest. Vzz is the tensor's principal value of largest size. A coupling is the size of eQVzz/h, for the isotope's tabulated quadrupole moment Q (Stone, IAEA, INDC(NDS)-0833, 2021). A site's number counts its element's sites in the structure's order.", "Spin–orbit coupling is left out, which can move the gradients at and beside Ce and Sb. In our tests it moved some heavy elements' by next to nothing, and Bi's in Bi₂Se₃ by over half.", "The gradients are those of the magnetic state, whose order, uneven filling of the orbitals or slight distortion can give a site a gradient or an asymmetry that the structure's symmetry forbids. Where it makes a site's atoms differ, the largest is given. An NQR line leaves out the hyperfine field of that order, which would split it.", "The remaining notes are on the crystal's structure and ground state.", "r²SCAN leaves the 4f electron of trivalent Ce at the Fermi level, which can make an insulator a metal. A partly filled 4f shell has several states in r²SCAN, and a calculation can end in one that is up to 0.1 eV per atom above the lowest.", "r²SCAN+rVV10 can give a metal moments that are too large, or that the real one lacks, and can choose the wrong order."], "caution": "Some of these results are doubtful; see the notes after them.", "structure": {"cell": {"a": 9.429, "c": 6.217}, "sites": [["Ce", "6g", 0.3833, 0, 0.25], ["Ti", "2b", 0, 0, 0], ["Sb", "4d", "1/3", "2/3", 0], ["Sb", "6g", 0.7479, 0, 0.25]], "relaxed_in": "r²SCAN+rVV10", "starting_structure": "a measured one from the Crystallography Open Database"}, "values": {"sites": {"Ce": {"Vzz_1e21_V_per_m2": null}, "Ti": {"Vzz_1e21_V_per_m2": -3.7, "asymmetry": 0.0, "isotope": "49Ti", "quadrupole_coupling_size_MHz": 22.1, "highest_NQR_line_MHz": 4.74}, "Sb1": {"Vzz_1e21_V_per_m2": 31.5, "asymmetry": 0.0, "Vzz_axis": "along c (towards a neighbouring Sb)", "isotope": "121Sb", "quadrupole_coupling_size_MHz": 413, "highest_NQR_line_MHz": 124}, "Sb2": {"Vzz_1e21_V_per_m2": 6.49, "asymmetry": 0.28, "Vzz_axis": "along c", "isotope": "121Sb", "quadrupole_coupling_size_MHz": 85.2, "highest_NQR_line_MHz": 25.2}}}, "ground_state": {"method": "r²SCAN+rVV10", "program": "dft", "energy_above_hull_meV_per_atom": 0, "magnetic_order": "ferromagnetic", "kind_of_order_is_decided_in_this_method": false}, "notes_on_the_results": {"notes": ["In 10²¹ V/m², Vzz comes out as +1.02 (asymmetry 0.09) at Ce. That isn't given as a value, since the f shell may be partly filled, and this calculation can't be relied on for which of its orbitals are filled.", "At Sb1, a coarser mesh of k-points changes the gradient by 5%.", "By Löwdin's projections, Sb1's p orbital along the axis of Vzz holds 0.97 electrons, and the two across it 1.29 each on average; Sb2's p orbital along the axis of Vzz holds 1.20 electrons, and the two across it 1.24 each on average. These counts move charge from anions to cations, so they compare only between sites with like neighbours, and to about 0.03 electron. In our tests such counts followed large changes of a gradient, but not always those of about 10%.", "At Ti, a coarser mesh of k-points may change the gradient by up to a quarter, or by 0.04 × 10²¹ V/m² where it is small.", "The remaining notes are on the crystal's structure and ground state.", "The magnetic order is undecided, since the lowest states are too close to rank with confidence."]}, "run_times": {"this_property": ["r²SCAN+rVV10 single point with electric field gradients, 2 runs (18 atoms, spin-polarised): 2.0 min (216 k-points) and 3.9 min (490 k-points) on 16 vCPUs (AMD EPYC).", "r²SCAN+rVV10 single point (18 atoms, 288 k-points, spin-polarised): 3.0 min on 16 vCPUs (AMD EPYC).", "Together these used 2.4 vCPU-hours."]}}